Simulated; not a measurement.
{"case": "Se in place of P at the interface of Au(001) on InP(001)", "method": "The results below are calculated by density functional theory, and not measured. Each follows the name of its functional. The learned potential PET-MAD relaxed 54 starting structures. From its lowest and displacements of the best, r²SCAN in our DFT code (PAW, 500 eV, Gaussian smearing of 0.1 eV) relaxed 12 to 0.02 eV/Å on a shifted 3×3 k-mesh, and gave the listed sites' values on 5×5. The slab has a dipole correction. Its two ends are held, at the distance that PET-MAD's relaxation or else the clean cell gave, unless r²SCAN's stress across it was over 0.3 GPa and so reset that. HSE06, also in our DFT code, ran on the whole cell at r²SCAN's structures. Its value is its difference from r²SCAN on 3×3, added to r²SCAN's. Taking that on 2×2 instead moves the energies and shifts that are given by up to 0.06 eV. For 3 of HSE06's sites our DFT code warned that a state with a gap or unpaired electrons might lie lower, which wasn't pursued. Band edges are the bulk crystal's in the same functional, placed in the cell by the potential at its atoms. For the lower density, only each region's lowest site, and any undistorted rival of a distorted one, were relaxed again by r²SCAN in a wider cell, with spin where they had it and values on 3×3. The meshes leave a change of under about 0.03 eV between the densities unresolved. A site has spin only where a moment is given. Nothing has spin–orbit coupling.", "check_against_measurements": "Too few measurements were found to check this method on compounds: r²SCAN missed 5 measured shifts of the barrier, all but one by hydrogen at an unknown density, by 0.06 eV (root mean square), against 0.14 eV for guessing no change. At contacts on Si and Ge the same method failed its checks of both segregation energies and shifts. No measurement tested a segregation or partition energy at a contact on a compound, which site is lowest, the barriers themselves, or any value in HSE06 or at the lower density.", "numerical_checks": "In 24 cases at contacts, r²SCAN single points in VASP came within 0.08 eV of our DFT code's for one segregation energy each and any shift, and a finer k-mesh moved those by up to 0.04 eV. A longer search found no lower site for that energy but for a form of Se in Si that only a dense sheet can take. A slab thinner by a fifth moved four dopants' energies at one contact by up to 0.07 eV from the semiconductor's interior and 0.13 eV from the metal's.", "limits": "This is one ordered interface at 0 K, with one dopant atom in each cell. It has no steps, dislocations, vacancies, clusters or second phases, which can dominate a real sample, and nothing tests whether so much of the dopant would dissolve.", "interface": "Calculated figures here are r²SCAN's, unless another method is named. Au (fcc, space group Fm-3m, with a = 4.12 Å before straining) is laid with its (001) face on InP(001), and its [1 0 0] direction along the semiconductor's [1 1 0]. The semiconductor has r²SCAN's own lattice, and the contact is strained to fit it, by +1.3% both along that direction and across it. This orientation was picked because it fits a small cell, and needn't be the one in which a real film grows. The InP ends in a plane of 4 In. The next plane has 8 Au, and the one over it 8 Au. The bonds from the semiconductor to the contact, up to 1.2 times the sum of the covalent radii, are 16 In–Au of 2.78 to 2.93 Å. The slab has 28 Å of the semiconductor under 14 Å of the contact. The contact's far face is held on the strained crystal's sites, and is bare. Hydrogen closes 6 of the 8 bonds of the semiconductor's far face, and lone pairs fill the rest. The learned potential PET-MAD searched over where each crystal ends and how the two lie, with single atoms of Au added or removed, and r²SCAN relaxed 10 of its lowest structures. The lowest of those was taken, with chemical potentials in the middle of their range. Short anneals with that potential then found no lower arrangement of the same atoms. The search may have missed a lower structure, and kept only abrupt ones, so any mixing or further reaction of the two crystals is left out. The structure wasn't compared with a measured one.", "definitions": "The segregation energy is that of the cell with Se on the lowest site found at the interface, less that with it on the lowest found in one side's interior, both in place of P. It is negative where the dopant prefers the interface, which reaches from about 5.7 Å under the boundary to 4.1 Å over it. The boundary is the height at which InP, below, meets Au. The energies in sites count from that lowest site at the interface. Every cell is neutral and has one dopant, so in an interior too the dopants form a sheet. Its carriers can pass to the other side, 1 to 2 nm away, so that reference isn't a bulk crystal's at a set Fermi level. The shift is the doped cell's barrier for electrons less the clean cell's, from the electrostatic potential at the deep atoms of each side, so that it includes any band bending in the first 1 to 2 nm. The barrier for holes changes by as much the other way. A barrier lies between the Fermi level and a band edge of bulk InP, and is negative where the Fermi level is in that band. It wasn't tried in place of In or Au or as an interstitial, where it may lie lower.", "warnings": ["Inside InP the dopant trades some charge with Au, which lowers that reference by an amount that depends on its depth and density.", "Some of these results are doubtful; see the notes after them."], "dopant_density_in_1e14_per_cm2": 1.43, "segregation_energy_eV": {"from the interior of InP": {"r2SCAN": -0.81, "HSE06": -0.84}}, "electron_barrier_shift_eV": {"r2SCAN": -0.31, "HSE06": -0.33}, "lowest_site_at_the_interface": {"relaxed_in": "r2SCAN", "place": "the second atomic layer of InP", "sort": "in place of P", "height_over_the_boundary_A": -2.6, "neighbours": "4 In at 2.68 to 2.82 Å", "replaces_atom": 73}, "barriers_eV": {"r2SCAN": {"clean": {"for electrons": 0.35, "for holes": 0.68}, "doped": {"for electrons": 0.04, "for holes": 0.99}}, "HSE06": {"clean": {"for electrons": 0.46, "for holes": 0.89}, "doped": {"for electrons": 0.13, "for holes": 1.22}}}, "at_a_lower_density_in_r2SCAN": {"dopant_density_in_1e14_per_cm2": 0.72, "segregation_energy_eV": {"from the interior of InP": -0.64}, "electron_barrier_shift_eV": -0.16, "neighbours_at_the_interface": "4 In at 2.69 to 2.79 Å"}, "sites": [{"relaxed_in": "r2SCAN", "place": "the interior of InP", "sort": "in place of P", "height_over_the_boundary_A": -14.3, "neighbours": "4 In at 2.71 to 2.72 Å", "replaces_atom": 38, "counts_as_the_interface": false, "energy_eV": {"r2SCAN": 0.81, "HSE06": 0.84}, "raises_the_upper_ends_levels_against_the_lowers_by_eV": {"r2SCAN": 1.05}}, {"relaxed_in": "r2SCAN", "place": "the sixth atomic layer of InP", "sort": "in place of P", "height_over_the_boundary_A": -8.4, "neighbours": "4 In at 2.70 to 2.75 Å", "replaces_atom": 42, "counts_as_the_interface": false, "energy_eV": {"r2SCAN": 0.54}, "raises_the_upper_ends_levels_against_the_lowers_by_eV": {"r2SCAN": 0.84}}, {"relaxed_in": "r2SCAN", "place": "the fourth atomic layer of InP", "sort": "in place of P", "height_over_the_boundary_A": -5.5, "neighbours": "4 In at 2.69 to 2.77 Å", "replaces_atom": 71, "counts_as_the_interface": true, "energy_eV": {"r2SCAN": 0.32, "HSE06": 0.29}, "electron_barrier_shift_eV": {"r2SCAN": -0.71, "HSE06": -0.78}}, {"relaxed_in": "r2SCAN", "place": "the second atomic layer of InP", "sort": "in place of P", "height_over_the_boundary_A": -2.6, "neighbours": "4 In at 2.68 to 2.82 Å", "replaces_atom": 73, "counts_as_the_interface": true, "energy_eV": {"r2SCAN": 0.0, "HSE06": 0.0}, "electron_barrier_shift_eV": {"r2SCAN": -0.31, "HSE06": -0.33}}], "change_in_an_electrons_potential_energy": {"about": "In r²SCAN, with the dopant on that lowest site: the median over the other atoms in slices of 4 Å, against the deep atoms of InP.", "height_over_the_boundary_A": [-29, -26, -22, -18, -14, -10, -6, -2, 2, 6, 10, 14], "eV": [0.0, 0.0, 0.0, 0.0, 0.0, 0.0, -0.01, 0.11, 0.3, 0.31, 0.31, 0.3]}, "structures": {"about": "Cartesian positions in Å, both relaxed in r²SCAN. The doped one has the lowest site at the interface, and began from PET-MAD's relaxed structure. Atoms count from 1.", "cell": [[8.3535, 0.0, 0.0], [0.0, 8.3535, 0.0], [0.0, 0.0, 58.1638]], "boundary_z": 36.5, "held_atoms": [1, 2, 8, 9, 15, 16, 22, 23, 29, 30, 31, 32, 33, 34, 114, 115, 119, 120, 124, 125, 129, 130, 134, 135, 139, 140, 144, 145, 149, 150], "clean": ["P 4.171 6.384 7.728", "In 6.073 2.080 9.005", "P 6.258 4.172 10.475", "In 8.348 0.027 11.955", "P 8.349 2.090 13.452", "In 2.071 6.266 14.910", "P 2.084 0.001 16.388", "P 4.171 1.966 7.344", "In 6.446 6.257 9.005", "P 6.262 8.349 10.475", "In 8.348 4.154 11.955", "P 8.349 6.267 13.412", "In 2.096 2.089 14.910", "P 2.084 4.177 16.387", "P 8.348 6.140 7.344", "In 2.270 2.080 9.005", "P 2.085 4.172 10.475", "In 4.172 8.331 11.954", "P 4.172 2.090 13.412", "In 6.273 6.266 14.910", "P 6.261 0.001 16.388", "P 8.348 2.206 7.728", "In 1.896 6.257 9.005", "P 2.082 8.349 10.475", "In 4.172 4.204 11.955", "P 4.172 6.267 13.452", "In 6.248 2.089 14.910", "P 6.261 4.177 16.388", "H 4.171 7.615 7.033", "H 4.171 5.523 6.611", "H 4.171 3.371 7.124", "H 8.348 7.545 7.121", "H 8.348 3.435 7.030", "H 8.348 1.341 6.614", "In 4.173 4.180 17.865", "P 4.173 6.265 19.346", "In 6.260 2.088 20.821", "P 6.262 4.176 22.299", "In 8.350 -0.001 23.777", "P 8.350 2.087 25.255", "In 2.085 6.263 26.733", "P 2.086 -0.002 28.211", "In 4.174 4.174 29.689", "In 4.173 8.350 17.865", "P 4.173 2.088 19.341", "In 6.263 6.264 20.821", "P 6.262 -0.001 22.299", "In 8.350 4.175 23.777", "P 8.350 6.264 25.255", "In 2.086 2.086 26.733", "P 2.086 4.175 28.211", "In 4.174 -0.003 29.689", "In 8.349 4.174 17.865", "P 8.350 6.265 19.341", "In 2.086 2.088 20.821", "P 2.085 4.176 22.299", "In 4.173 -0.002 23.777", "P 4.174 2.087 25.255", "In 6.262 6.263 26.733", "P 6.262 -0.002 28.211", "In 8.351 4.174 29.689", "In 8.349 0.003 17.865", "P 8.350 2.088 19.346", "In 2.083 6.264 20.821", "P 2.085 -0.001 22.299", "In 4.173 4.176 23.777", "P 4.174 6.264 25.255", "In 6.262 2.086 26.733", "P 6.262 4.175 28.211", "In 8.351 -0.003 29.689", "P 8.351 6.262 31.167", "In 2.086 2.085 32.646", "P 2.086 4.173 34.131", "In 4.175 8.349 35.672", "P 4.174 6.262 31.167", "In 6.263 2.085 32.646", "P 6.263 4.174 34.131", "In 8.351 8.350 35.672", "Au 2.087 8.349 37.694", "Au -0.001 8.348 39.647", "Au 6.264 8.348 41.641", "Au -0.001 2.084 37.509", "Au 6.264 2.083 39.666", "Au 4.176 2.083 41.650", "Au 6.264 8.349 37.694", "Au 4.176 8.348 39.647", "Au 2.088 8.348 41.641", "Au 4.175 2.084 37.509", "Au 2.087 2.083 39.666", "Au -0.001 2.083 41.650", "P 8.351 2.086 31.167", "In 2.086 6.262 32.646", "P 2.086 8.350 34.131", "In 4.175 4.173 35.672", "P 4.174 2.086 31.167", "In 6.263 6.262 32.646", "P 6.263 8.350 34.131", "In 8.352 4.173 35.672", "Au 2.087 4.172 37.694", "Au -0.001 4.172 39.647", "Au 6.264 4.171 41.641", "Au -0.001 6.261 37.509", "Au 6.264 6.260 39.666", "Au 4.176 6.259 41.650", "Au 6.264 4.172 37.694", "Au 4.176 4.172 39.647", "Au 2.088 4.171 41.641", "Au 4.175 6.261 37.509", "Au 2.087 6.260 39.666", "Au -0.001 6.259 41.650", "Au 2.088 2.082 43.654", "Au 0.000 2.081 45.658", "Au 6.265 2.080 47.652", "Au 4.174 2.080 49.652", "Au 2.064 2.080 51.664", "Au 0.000 8.347 43.646", "Au 6.265 8.346 45.652", "Au 4.177 8.346 47.648", "Au 2.086 8.345 49.652", "Au 8.330 8.345 51.664", "Au 2.088 6.259 43.654", "Au 0.000 6.258 45.658", "Au 6.265 6.257 47.652", "Au 4.174 6.256 49.652", "Au 2.064 6.256 51.664", "Au 0.000 4.170 43.646", "Au 6.265 4.170 45.652", "Au 4.177 4.169 47.648", "Au 2.086 4.168 49.652", "Au 8.330 4.168 51.664", "Au 6.265 2.082 43.654", "Au 4.177 2.081 45.658", "Au 2.088 2.080 47.652", "Au 8.351 2.080 49.652", "Au 6.241 2.080 51.664", "Au 4.176 8.347 43.646", "Au 2.089 8.346 45.652", "Au 0.000 8.346 47.648", "Au 6.262 8.345 49.652", "Au 4.153 8.345 51.664", "Au 6.265 6.259 43.654", "Au 4.177 6.258 45.658", "Au 2.088 6.257 47.652", "Au 8.351 6.256 49.652", "Au 6.241 6.256 51.664", "Au 4.176 4.170 43.646", "Au 2.089 4.170 45.652", "Au 0.000 4.169 47.648", "Au 6.262 4.168 49.652", "Au 4.153 4.168 51.664"], "doped": ["P 4.171 6.384 7.628", "In 6.073 2.080 8.905", "P 6.259 4.172 10.373", "In 8.349 0.027 11.852", "P 8.349 2.091 13.347", "In 2.072 6.266 14.804", "P 2.084 0.000 16.280", "P 4.171 1.966 7.243", "In 6.446 6.257 8.905", "P 6.262 8.349 10.373", "In 8.349 4.154 11.851", "P 8.349 6.267 13.308", "In 2.097 2.089 14.804", "P 2.084 4.177 16.280", "P 8.348 6.140 7.243", "In 2.270 2.080 8.905", "P 2.085 4.172 10.373", "In 4.172 8.331 11.852", "P 4.172 2.090 13.308", "In 6.273 6.265 14.803", "P 6.261 0.000 16.279", "P 8.348 2.206 7.628", "In 1.896 6.257 8.905", "P 2.082 8.349 10.373", "In 4.172 4.204 11.852", "P 4.172 6.267 13.347", "In 6.248 2.089 14.803", "P 6.261 4.177 16.280", "H 4.171 7.615 6.932", "H 4.171 5.523 6.510", "H 4.171 3.371 7.024", "H 8.348 7.545 7.021", "H 8.348 3.435 6.929", "H 8.348 1.341 6.513", "In 4.173 4.180 17.757", "P 4.174 6.265 19.235", "In 6.260 2.087 20.710", "P 6.262 4.175 22.187", "In 8.351 -0.001 23.663", "P 8.354 2.088 25.139", "In 2.085 6.264 26.621", "P 2.086 -0.003 28.100", "In 4.174 4.174 29.574", "In 4.173 8.350 17.756", "P 4.174 2.088 19.230", "In 6.263 6.264 20.710", "P 6.262 -0.001 22.187", "In 8.353 4.174 23.661", "P 8.354 6.262 25.138", "In 2.086 2.084 26.621", "P 2.086 4.174 28.098", "In 4.190 -0.004 29.561", "In 8.349 4.173 17.757", "P 8.349 6.265 19.230", "In 2.087 2.086 20.708", "P 2.085 4.175 22.182", "In 4.173 -0.002 23.663", "P 4.171 2.088 25.138", "In 6.263 6.255 26.609", "P 6.263 -0.003 28.073", "In 8.352 4.173 29.575", "In 8.349 0.003 17.756", "P 8.349 2.088 19.235", "In 2.083 6.265 20.708", "P 2.085 -0.001 22.186", "In 4.171 4.175 23.661", "P 4.171 6.262 25.139", "In 6.262 2.093 26.609", "P 6.263 4.174 28.095", "In 8.336 -0.003 29.562", "P 8.323 6.265 31.045", "In 2.087 1.960 32.452", "Se 2.087 4.173 33.965", "In 4.189 8.345 35.644", "P 4.203 6.265 31.045", "In 6.263 2.072 32.584", "P 6.264 4.172 34.040", "In 8.339 8.345 35.644", "Au 2.088 8.352 37.664", "Au 0.012 8.347 39.636", "Au 6.265 8.346 41.640", "Au 0.008 2.063 37.482", "Au 6.265 2.070 39.668", "Au 4.176 2.079 41.641", "Au 6.265 8.351 37.692", "Au 4.164 8.347 39.636", "Au 2.088 8.347 41.635", "Au 4.167 2.063 37.483", "Au 2.088 2.091 39.645", "Au 0.001 2.079 41.641", "P 8.324 2.081 31.045", "In 2.086 6.386 32.452", "P 2.087 8.349 34.071", "In 4.279 4.176 35.732", "P 4.202 2.081 31.045", "In 6.263 6.273 32.585", "P 6.264 8.349 34.065", "In 8.249 4.176 35.731", "Au 2.088 4.170 37.621", "Au 0.035 4.172 39.652", "Au 6.265 4.170 41.632", "Au 0.009 6.281 37.486", "Au 6.265 6.269 39.663", "Au 4.176 6.262 41.641", "Au 6.265 4.165 37.779", "Au 4.141 4.172 39.652", "Au 2.088 4.171 41.655", "Au 4.168 6.282 37.487", "Au 2.088 6.252 39.643", "Au 0.000 6.262 41.641", "Au 2.089 2.079 43.649", "Au -0.001 2.082 45.653", "Au 6.265 2.081 47.650", "Au 4.174 2.080 49.652", "Au 2.064 2.080 51.664", "Au 0.001 8.347 43.646", "Au 6.266 8.346 45.651", "Au 4.177 8.346 47.647", "Au 2.086 8.345 49.652", "Au 8.330 8.345 51.664", "Au 2.089 6.261 43.648", "Au -0.001 6.256 45.653", "Au 6.265 6.256 47.650", "Au 4.174 6.257 49.652", "Au 2.064 6.257 51.664", "Au -0.002 4.170 43.644", "Au 6.266 4.169 45.648", "Au 4.177 4.169 47.648", "Au 2.086 4.168 49.652", "Au 8.330 4.168 51.664", "Au 6.265 2.081 43.645", "Au 4.179 2.082 45.653", "Au 2.089 2.081 47.650", "Au 8.351 2.080 49.652", "Au 6.241 2.080 51.664", "Au 4.176 8.347 43.646", "Au 2.089 8.346 45.652", "Au 0.000 8.346 47.648", "Au 6.262 8.345 49.652", "Au 4.153 8.345 51.664", "Au 6.265 6.258 43.645", "Au 4.178 6.256 45.653", "Au 2.089 6.257 47.650", "Au 8.351 6.257 49.652", "Au 6.241 6.257 51.664", "Au 4.179 4.170 43.644", "Au 2.089 4.170 45.651", "Au 0.000 4.169 47.649", "Au 6.262 4.168 49.652", "Au 4.153 4.168 51.664"]}, "notes_on_the_results": {"warnings": ["In r²SCAN the Fermi level of the doped cell lies at or past a band edge of InP. Carriers then limit the shift, which depends on the method's gap and the slab's thickness.", "In r²SCAN a site about halfway to the interior of InP differs from the like site there by −0.27 eV, so that reference depends on its depth or its neighbours.", "In r²SCAN the segregation energy from InP changes by +0.17 eV at the lower density, so the main value isn't a lone dopant's."]}, "run_times": ["r²SCAN relaxation in our DFT code, 14 runs (150 atoms): 453 to 968 s each on 16 vCPUs (AMD EPYC, Intel Xeon).", "search of the dopant's sites with the learned potential PET-MAD (150 atoms): 104 s on 16 vCPUs (Intel Xeon).", "r²SCAN single point in our DFT code, 7 runs (150 to 300 atoms): 256 to 767 s each on 32 vCPUs (AMD EPYC).", "r²SCAN single point in our DFT code, 13 runs (150 atoms): 114 to 1,287 s each on 16 vCPUs (AMD EPYC).", "HSE06 single point in our DFT code, 4 runs (150 atoms): 590 to 897 s each on 60 vCPUs (Intel Xeon).", "HSE06 single point in our DFT code, 4 runs (150 atoms): 302 to 496 s each on 32 vCPUs (AMD EPYC).", "r²SCAN relaxation in our DFT code, 6 runs (300 atoms): 435 to 921 s each on 32 vCPUs (AMD EPYC).", "r²SCAN band edges of a bulk crystal in our DFT code, 2 runs (2 atoms): 6 to 7 s each on 16 vCPUs (AMD EPYC).", "HSE06 band edges of a bulk crystal in our DFT code (2 atoms): 11 s on 16 vCPUs (AMD EPYC)."]}